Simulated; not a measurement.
{"formula": "SrPaF6", "space_group": "Fm-3m", "property": "relaxed structure and formation energy", "method": {"name": "r²SCAN", "program": "dft", "known_error": "On compounds of Pa to Cm in our tests, with or without rVV10, it missed over 50 measured formation enthalpies by 0.07 to 0.08 eV per atom and 147 volumes by 2.2% on average. Its competing phases and elements may have used any of our builds. Put on one zero, their energies agreed within 0.13 meV per atom in nine of ten, but about one magnetic run in fifty ended in another state."}, "notes": ["A learned potential took the relaxation's first steps, and DFT finished it. No distortion of lower symmetry was looked for, except any that an order of spins or orbitals brings, so the crystal may be unstable against one.", "The values with spin–orbit coupling rest on a further run, with no atom moved and the spins started along c. All the others leave it out. With Pa to Cm we haven't tested the coupling's effect on the formation energy against measurement, and it can differ much between functionals and between programs.", "The hull is built from a list of measured and predicted phases of these elements, in the same method. Most of those were relaxed by a learned potential and then loosely by DFT, which in a few left the potential's cell as it was.", "In our tests the cohesive energies of Th to Cm missed by up to 1 eV per atom.", "The formation energy is relative to fcc Sr (ferromagnetic in r²SCAN, unlike the real metal; the moments lower that metal by about 8 meV per Sr atom), tetragonal Pa and F₂ molecules.", "Our list of phases has no other structure of this formula, so none was compared.", "Few compounds of Pa have been made, so a missing competing phase is likelier than usual.", "A partly filled 5f shell has several states in r²SCAN, and a calculation can end in one that is up to 0.1 eV per atom above the lowest, with another gap and another ranking of the magnetic orders.", "The moments on protactinium are the spins alone, without the orbital moment, which opposes the spin and is usually as large or larger. The real moments on protactinium, and their order, may be quite different, or they may vanish.", "Protactinium has no stable isotope, so this crystal is radioactive.", "With spin–orbit coupling a gap in r²SCAN is usually too narrow, so it needn't be nearer the real one than the gap without.", "r²SCAN can choose the wrong magnetic order, or give one to a crystal that really has none."], "caution": "Some of these results are doubtful; see the notes after them.", "structure": {"cell": {"a": 9.239}, "sites": [["Sr", "4a", 0, 0, 0], ["Pa", "4b", 0.5, 0.5, 0.5], ["F", "24e", 0.2616, 0, 0]], "relaxed_in": "r²SCAN", "before_relaxation": {"source": "a calculated one from the Alexandria database", "space_group": "Fm-3m", "cell": {"a": 9.292}, "sites": [["Sr", "4a", 0, 0, 0], ["Pa", "4b", 0.5, 0.5, 0.5], ["F", "24e", 0.2621, 0, 0]]}}, "values": {"formation_energy_eV_per_atom": -4.125, "energy_above_hull_meV_per_atom": 73, "cohesive_energy_eV_per_atom": 5.81, "band_gap_eV": 1.9, "gap_is_direct": true, "least_direct_gap_eV": 1.9, "density_g_per_cm3": 3.64, "volume_Å3_per_atom": 24.64, "magnetic_order": "ferromagnetic", "kind_of_order_is_decided_in_this_method": false, "net_moment_μB_per_formula_unit": 1.0, "formation_energy_with_spin_orbit_eV_per_atom": -4.123, "band_gap_with_spin_orbit_eV": 1.55, "dimensions_of_bonding": 3, "is_polar": false, "nearest_neighbours_Å": {"Pa–F": 2.2, "Sr–F": 2.42}, "neighbours": {"Sr": "6 F at 2.42 Å [SrF₆ octahedron]", "Pa": "6 F at 2.20 Å [PaF₆ octahedron]", "F": "1 Pa at 2.20 Å and 1 Sr at 2.42 Å"}, "lowest_mixture_of_other_formulas": [{"formula": "Sr5Pa3F22", "space_group": "P2_12_12", "share_of_atoms": 0.75, "formation_energy_eV_per_atom": -4.217, "structure_is_by_analogy": true}, {"formula": "PaF4", "space_group": "P2_1/c", "share_of_atoms": 0.25, "formation_energy_eV_per_atom": -4.138, "structure_is_by_analogy": true}], "energy_above_that_mixture_meV_per_atom": 73}, "notes_on_the_results": {"notes": ["The lowest orders that were compared lie within 1 meV per magnetic atom of each other, so in this method the crystal would order only below about 10 K, if at all, unless other pairs of spins couple more strongly.", "Through its 6 F, Sr shares corners with 6 Pa. Through its 6 F, Pa shares corners with 6 Sr.", "The magnetic order is undecided, since the lowest states are too close to rank with confidence.", "The band gap is direct, at L. Both edges of the gap belong to the majority spin. The valence bands are as high at X, to within 0.01 eV. r²SCAN puts the filled 5f levels of protactinium too high and the empty ones too low, so the real gap may be much wider than r²SCAN's, as it was by 1.5 to 2 eV in our tests of three dioxides."]}, "run_times": {"relaxation_and_ground_state": ["The learned potential PET-MAD, first guess at the structure, which DFT may not use (8 atoms): 11 s on 4 vCPUs (AMD EPYC).", "r²SCAN single point, 6 runs: from 5 s (8 atoms, 4×4×4 k-mesh, light settings) to 14 s (16 atoms, 32 k-points, spin-polarised, light settings) on 4 vCPUs (Intel Xeon), summing to 57 s.", "r²SCAN single point (16 atoms, 108 k-points, spin-polarised): 13 s on 16 vCPUs (Intel Xeon).", "r²SCAN relaxation (8 atoms, 4×4×4 k-mesh, spin-polarised, 4 steps): 11 s on 4 vCPUs (Intel Xeon).", "r²SCAN single point with band energies, 3 runs (8 atoms, spin-polarised): from 10 s (3×3×3 k-mesh, bands at 12 k-points) to 22 s (6×6×6 k-mesh, bands at 32 k-points) on 4 vCPUs (Intel Xeon), summing to 50 s.", "r²SCAN+SOC single point with band energies (8 atoms, 3×3×3 k-mesh, bands at 12 k-points): 20 s on 4 vCPUs (Intel Xeon).", "r²SCAN+SOC single point with band energies (8 atoms, 3×3×3 k-mesh, with a search for the band edges over many further k-points): 13 s on 16 vCPUs (Intel Xeon).", "Together these used 17 vCPU-minutes."]}}